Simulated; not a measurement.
{"formula": "ZrGeTe4", "space_group": "Cmc2_1", "property": "relaxed structure and ground state", "method": {"name": "r²SCAN+D3", "program": "dft", "in_general": "The crystal is relaxed with density functional theory in a plane-wave PAW code, using r²SCAN+D3, with spin. That is r²SCAN, a meta-GGA functional, with the D3(BJ) correction for dispersion forces. DFT starts from a learned potential's guess (PET-MAD or PET-OMat) where that lies near the starting structure, and from the starting structure too where the guess goes far. A few collinear magnetic orders are tried wherever a moment survives, and the relaxation keeps the starting symmetry unless such an order lowers it. All this is at 0 K, for perfectly ordered crystals, without zero-point energy, spin–orbit coupling or a Hubbard U. D3 adds an attraction between pairs of atoms, whose strength goes by their elements and their numbers of neighbours. It is used with Becke–Johnson damping and without its three-body term. D4 has one, but its pair terms differ too, since they depend on charges and have other fitted numbers. In the binding between layers, chains or molecules, that difference outweighed the triples in about half of 38 crystals that we compared. For some elements the pairs' strength can change abruptly with the number of neighbours, which put steps of up to 75 meV per atom in the energies of their measured crystals as we scaled the cells. Such steps turned up with Cr, Mn, Fe, Co, Ni, Ge, Mo, Tc, Ru, Pd, In, Sn, W, Re, Tl and Pb, though seldom with some of them.", "caveats": ["Spin–orbit coupling, which is left out, may narrow or close this gap. In our tests on 257 tellurides, pooled over methods from PBE and r²SCAN to hybrids and G₀W₀, it took 0.2 eV off the gap in the median, and up to 0.6."]}, "notes": ["The dispersion term of r²SCAN+D3 can change abruptly with an atom's number of neighbours. As we scaled measured crystals' cells, this put steps of up to 5 meV per atom in the energies of some with Ge. We didn't check this crystal or its elements' references for such a step. One could make its cell and energy wrong."], "values": {"volume_Å3_per_atom": 29.86, "density_g_per_cm3": 6.25, "formation_energy_eV_per_atom": -0.599, "band_gap_eV": 0.48, "least_direct_gap_eV": 0.57, "magnetic_order": "none"}, "structure": {"cell": {"a": 4.004, "b": 16.181, "c": 11.063}, "sites": [["Zr", "4a", 0, 0.1528, 0], ["Ge", "4a", 0, 0.2714, 0.1912], ["Te", "4a", 0, 0.121, 0.7263], ["Te", "4a", 0, 0.2218, 0.4234], ["Te", "4a", 0, 0.3996, 0.6858], ["Te", "4a", 0, 0.4816, 0.4697]], "relaxed_in": "r²SCAN+D3", "starting_structure": "a measured one from the Crystallography Open Database", "before_relaxation": {"space_group": "Cmc2_1", "cell": {"a": 3.979, "b": 15.93, "c": 10.996}, "sites": [["Zr", "4a", 0, 0.1516, 0], ["Ge", "4a", 0, 0.2722, 0.1904], ["Te", "4a", 0, 0.1187, 0.7267], ["Te", "4a", 0, 0.221, 0.4236], ["Te", "4a", 0, 0.4, 0.6875], ["Te", "4a", 0, 0.4846, 0.4709]]}}, "measured": ["Measured at 150 K: a = 3.979 Å, b = 15.930 Å and c = 10.996 Å (Lee et al., Acta Crystallographica E, 2007; COD 2215468). The relaxed volume is 2.8% larger. In the measured cell, the relaxed fractional coordinates put every atom within 0.05 Å of its measured place."], "notes_on_the_results": {"notes": ["Relaxed ZrGeTe₄: space group Cmc2_1, 12 atoms in the primitive cell, 29.86 Å³ per atom, 6.25 g/cm³", "Neighbours: Zr has 1 Ge at 2.86 Å and 7 Te (4 at 2.97, 2 at 2.99 and 1 at 3.07 Å). Ge has 5 Te (2 at 2.68, 1 at 2.69 and 2 at 3.42 Å) and 1 Zr at 2.86 Å [2 more Te at 3.58 Å]. Te1 has 2 Ge at 2.68 Å (97° apart) and 1 Zr at 3.07 Å. Te2 has 1 Ge at 2.69 Å and 2 Zr at 2.97 Å. Te3 has 1 Te at 2.73 Å, 2 Zr at 2.99 Å and 2 Ge at 3.42 Å. Te4 has 1 Te at 2.73 Å and 2 Zr at 2.97 Å.", "The strongest bonds, judged by their lengths, form layers, and the shortest contact between those is Te–Te at 3.68 Å.", "DFT ends in this structure both from the starting structure and from a learned potential's guess.", "Formation energy: −0.599 eV per atom, from ω-Zr (space group P6/mmm; r²SCAN+D3 puts this form 16 meV per atom lower than hcp Zr), Ge (space group Fd-3m) and trigonal Te (space group P3_121).", "Magnetism: no moments survive from a start with parallel spins.", "Band gap (r²SCAN+D3): 0.48 eV, indirect, from the zone-boundary point k = (0, 1, 0) to the zone-boundary point k = (0, 0, 0.5). The least direct gap is 0.57 eV, at the zone-boundary point k = (0, 1, 0). Spin–orbit coupling, which is left out, may narrow or close this gap. In our tests on 257 tellurides, pooled over methods from PBE and r²SCAN to hybrids and G₀W₀, it took 0.2 eV off the gap in the median, and up to 0.6. Here k is in the reciprocal axes of the conventional cell."]}, "run_times": {"this_calculation": ["r²SCAN+D3 single point, 4 runs (12 atoms): from 29 s (24 k-points, spin-polarised) to 49 s (160 k-points) on 4 vCPUs (Intel Xeon), summing to 2.6 min.", "r²SCAN+D3 relaxation, 2 runs (12 atoms): 16 s (120 k-points, 2 steps) and 20 s (81 k-points, 9 steps) on 16 vCPUs (AMD EPYC).", "r²SCAN+D3 relaxation, 2 runs (12 atoms, 5 steps): 31 s (24 k-points) and 35 s (48 k-points) on 4 vCPUs (Intel Xeon).", "r²SCAN+D3 single point with band energies (12 atoms, 81 k-points, bands at 100 k-points): 36 s on 16 vCPUs (AMD EPYC).", "r²SCAN+D3 single point with band energies (12 atoms, 81 k-points, bands at 18 k-points): 22 s on 4 vCPUs (AMD EPYC).", "s-dftd3, D3 dispersion energies at several volumes (12 atoms): 1 s on 4 vCPUs (AMD EPYC).", "Together these used 36 vCPU-minutes."]}}